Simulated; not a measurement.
{"formula": "MoSeS", "space_group": "P-3m1", "property": "Seebeck coefficient against doping and temperature", "of": {"carriers": "electrons"}, "method": {"name": "Boltzmann equation at a constant relaxation time, on HSE06's bands with spin–orbit coupling, as our own script fitted them to its levels and r²SCAN's", "program": "The DFT code and BoltzTraP2 26.3.1", "known_error": "In our tests on 16 doped crystals with gaps under 1 eV in r²SCAN, it missed 66 measured coefficients by 20 μV/K in the median, and nine in ten by under 70. Our checks add no k-points between the lines that a note describes, so a value can occasionally be off by several times what they show, above all where many bands cross near an edge, as in a supercell."}, "notes": ["Each mass is that of one parabolic band with as many electrons and the same conductivity or Seebeck coefficient.", "The values without an axis are for grains of all orientations side by side.", "While one sign of carrier conducts, the coefficient depends on how the relaxation time changes with energy, and not on its length. The second set of values has scattering in proportion to the density of states, which in doped crystals missed measurements by more, nearly always falling short, and sometimes had the wrong sign.", "Doping only moves the Fermi level in the static crystal's bands, which is crude at 10²¹ per cm³. Phonon drag and polarons are left out, and whether the crystal can be so doped or so heated isn't calculated."], "caution": "Some of these results are doubtful; see the notes after them.", "values": {"net_doping_per_cm3": [1e+18, 1e+19, 1e+20, 1e+21], "seebeck_coefficient_microvolt_per_K": {"300 K": [-646, -448, -256, -93], "600 K": [-733, -535, -338, -151], "900 K": [-764, -578, -380, -186]}, "seebeck_coefficient_with_scattering_by_density_of_states_microvolt_per_K": {"300 K": [-592, -394, -205, -62], "600 K": [-683, -485, -289, -108], "900 K": [-649, -531, -334, -144]}, "seebeck_coefficient_by_axis_microvolt_per_K": {"a": {"300 K": [-646, -449, -256, -92], "600 K": [-733, -535, -338, -151], "900 K": [-763, -579, -381, -188]}, "c": {"300 K": [-645, -447, -254, -94], "600 K": [-733, -534, -337, -151], "900 K": [-769, -574, -376, -181]}}, "conductivity_over_relaxation_time_1e18_per_ohm_m_s": {"300 K": [0.04, 0.4, 3.9, 35], "600 K": [0.034, 0.34, 3.4, 31], "900 K": [0.03, 0.29, 2.9, 27]}, "conductivity_over_relaxation_time_by_axis_1e18_per_ohm_m_s": {"a": {"300 K": [0.046, 0.46, 4.5, 41], "600 K": [0.04, 0.4, 4.0, 36], "900 K": [0.035, 0.34, 3.4, 32]}, "c": {"300 K": [0.027, 0.27, 2.6, 23], "600 K": [0.023, 0.23, 2.3, 21], "900 K": [0.02, 0.2, 1.9, 18]}}, "undoped_seebeck_coefficient_microvolt_per_K": {"600 K": -225, "900 K": -134}, "undoped_seebeck_coefficient_with_scattering_by_density_of_states_microvolt_per_K": {"600 K": 788, "900 K": 584}, "undoped_seebeck_coefficient_by_axis_microvolt_per_K": {"a": {"600 K": -118, "900 K": -44}, "c": {"600 K": -773, "900 K": -663}}, "undoped_conductivity_over_relaxation_time_1e18_per_ohm_m_s": {"600 K": 4.4e-05, "900 K": 0.0047}, "undoped_conductivity_over_relaxation_time_by_axis_1e18_per_ohm_m_s": {"a": {"600 K": 5.5e-05, "900 K": 0.006}, "c": {"600 K": 2.1e-05, "900 K": 0.002}}, "undoped_carriers_of_each_sign_per_cm3": {"600 K": 710000000000000.0, "900 K": 8.4e+16}, "fermi_level_above_the_conduction_band_bottom_eV": {"300 K": [-0.13, -0.07, 0.0, 0.1], "600 K": [-0.32, -0.2, -0.08, 0.07], "900 K": [-0.53, -0.35, -0.17, 0.03]}, "conductivity_mass_in_electron_masses": {"300 K": [0.71, 0.71, 0.73, 0.8], "600 K": [0.82, 0.82, 0.83, 0.9], "900 K": [0.96, 0.96, 0.96, 1.0]}, "seebeck_mass_in_electron_masses": {"300 K": [3.3, 3.3, 3.3, 3.3], "600 K": [3.2, 3.2, 3.2, 3.1], "900 K": [3.0, 3.0, 3.0, 2.8]}, "highest_power_factor_over_relaxation_time_1e10_W_per_m_K2_s": {"300 K": 34, "600 K": 72, "900 K": 94}, "doping_at_that_power_factor_per_cm3": {"300 K": 4e+20, "600 K": 8e+20, "900 K": 1e+21}, "seebeck_coefficient_at_that_power_factor_microvolt_per_K": {"300 K": -144, "600 K": -166, "900 K": -186}, "gap_of_these_bands_eV": 1.29}, "structure": {"cell": {"a": 3.241, "c": 12.871}, "sites": [["Mo", "2c", 0, 0, 0.2375], ["Se", "2d", "1/3", "2/3", 0.3688], ["S", "2d", "1/3", "2/3", 0.1193]], "relaxed_in": "r²SCAN+rVV10", "starting_structure": "a calculated one from the Materials Project"}, "ground_state": {"method": "r²SCAN+rVV10", "program": "dft", "energy_above_hull_meV_per_atom": 16, "magnetic_order": "none"}, "notes_on_the_results": {"notes": ["The bands are r²SCAN's, corrected by a fit to HSE06's own levels at 44 k-points. Near the edges the fit misses a point that is left out of it by about 7 meV, on average.", "The bands have a gap of 1.29 eV, against a gap of 0.88 eV in r²SCAN with spin–orbit coupling.", "The sums count the calculated bands' states within 1.2 eV of the band edges, with BoltzTraP2's limit on the Fermi function's argument (fd._FD_XMAX) set to 60. For the second set, our script finds the mean squared velocity at each energy in bins of 0.005 meV, on up to eight randomly shifted k-meshes.", "BoltzTraP2 interpolated the bands from 466 k-points that symmetry leaves distinct, and misses further points near the edges by about 1 meV. The crystal's lattice planes lie up to 12.9 Å apart, so each k-point near a band edge was put on a line of 12 across the zone, at right angles to those planes. As a check, the sums were repeated with lines of half as many, and with a Fourier series that is smoother from one line to the next, each time with other random shifts. That changes the given tables of Seebeck coefficients and conductivities by 3% or less, with a coefficient's size taken as at least 86 μV/K and at most 500.", "The undoped crystal's own electrons and holes change the coefficient by 10 μV/K or more up to 10¹⁸ per cm³ at 900 K, and the second set's often at heavier doping and lower temperature too. Those values hang on the gap, and on giving electrons and holes the same relaxation time.", "The undoped values hang on the gap, and the coefficient above all on the assumption that electrons and holes have the same relaxation time. At 600 and 900 K the two sets disagree even in its sign, so the bands alone don't settle it. At 600 and 900 K they hold only for a perfect crystal, since a real one's defects can outnumber so few carriers. At 300 K so few carriers cross the gap that they aren't given.", "The highest power factor is sought among the dopings of 10¹⁷ to 10²¹ per cm³ that give the coefficient the carriers' own sign, and leave the Fermi level within 0.5 eV of the gap. At 900 K it is still rising at one of those limits.", "The remaining notes are on the crystal's structure and ground state.", "At its size, the gap in r²SCAN+rVV10 is typically 20 to 40% too narrow, by our tests, and can be under half the real one."]}, "run_times": {"this_property": ["r²SCAN single point, 2 runs (6 atoms): 4 s (98 k-points) and 16 s (432 k-points) on 4 vCPUs.", "r²SCAN single point with band energies, 3 runs (6 atoms, 225 k-points): from 3 s (bands at 21 k-points) to 8 s (bands at 31 k-points) on 4 vCPUs, summing to 19 s.", "r²SCAN+SOC single point with band energies, 4 runs (6 atoms, 225 k-points): from 10 s (bands at 50 k-points) to 26 s (bands at 155 k-points) on 16 vCPUs, summing to 84 s.", "r²SCAN+SOC single point with band energies, 2 runs (6 atoms, 225 k-points): 14 s (bands at 14 k-points) and 15 s (bands at 15 k-points) on 4 vCPUs (AMD EPYC).", "Gaussian-process model of a hybrid's correction to the bands, 3 runs: 1 to 2 s each on 4 vCPUs (AMD EPYC), summing to 5 s.", "HSE06+SOC single point with band energies, 2 runs (6 atoms, 72 k-points, light settings): 72 s (bands at 12 k-points) and 73 s (bands at 18 k-points) on 16 vCPUs (AMD EPYC).", "BoltzTraP2, band interpolation and Boltzmann transport, 3 runs (6 atoms, 6 bands): from 19 s (247 irreducible k-points) to 22 s (466 irreducible k-points) on 4 vCPUs (AMD EPYC), summing to 63 s.", "Together these used 70 vCPU-minutes."]}}